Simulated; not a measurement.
{"step": "Al(CH3)F* → AlF* + CH3*", "face": "IrAl(110)", "about": "Part of a network of reactions for the thermal atomic layer deposition of IrAl on itself. The slab was cut from the crystal at rev-vdW-DF2's lattice (a = 3.006 Å), and is 6.5 Å thick, with its lowest 50% of atoms held and Al and Ir outermost. In rev-vdW-DF2 it had the lowest surface energy, by only 1 to 3%, of 8 endings of 5 low-index faces that aren't polar, each in its smallest cell, at chemical potentials midway between those of the film's equilibria with its two neighbouring solids. In rev-vdW-DF2's tests of this slab with Cl, CO and an adatom, a finer k-mesh than the energies' moved an energy of adsorption by up to 0.04 eV (2.2%), a wider cell (where the site was the same) by 0.02 eV (1.0%), and more held layers by 0.08 eV (4.1%), where the percentages are of those energies' mean size.", "method": "Plane-wave PAW DFT in our DFT code. rev-vdW-DF2 made the structures and vibrations, from starts that learned potentials proposed, and r²SCAN+rVV10, optB88-vdW and RPBE are single points on those structures. optB88-vdW is close kin to rev-vdW-DF2, so their agreement shows little, and RPBE has no dispersion, so it binds large fragments too weakly. A star marks what is adsorbed. Each fragment is alone in its cell on a clean face, where a film that grows is crowded and rough. Energies are electronic, with no zero-point energy unless they say so. The slab is Al32Ir32, with its lowest 32 atoms held, in a cell of 1.02 nm² by 25 Å, with a dipole correction. Its k-mesh is 2×2 shifted for structures and 3×3 for energies, which are extrapolated from a Gaussian smearing of 0.2 eV. Each energy had a search for lower electronic states. rev-vdW-DF2's also tested for a magnet, and the other methods have spin only where it found one. Wavenumbers are with the slab held still, so by the reduced mass the stretch of a bond to one of its atoms is too low, by up to about half where that atom is much the lighter. Reactants and products are each at their lowest found, and apart, from runs that aren't among those timed here. Atoms count as bonded within 1.22 times the sum of their covalent radii plus 0.1 Å, and hollows of different stacking aren't told apart.", "search": "The learned potential PET-MAD began 18 scans and 40 guesses with the bonds half made, and refined the lowest, which it also tried at 24 other places. Another learned potential climbed from 32 copies of the lowest tops. DFT tried 2 of the lowest paths, and a lower one may exist. Moves between sites and conformers are taken to be faster than the step. One calculator jumped between all these structures, which is the likely cause of any warning on its trajectory's energy.", "known_errors": ["Against 15 barriers of small molecules on Ru, Rh, Ir and NiAl, derived from measurements (three are those of functionals that match molecular beams, one of them RPBE), the mean absolute error was 0.41 eV (46% of the mean size) in rev-vdW-DF2, 0.50 (55%) in r²SCAN+rVV10, 0.35 (39%) in optB88-vdW and 0.16 (18%) in RPBE. On average rev-vdW-DF2 put the 7 from the gas 0.56 eV (77%) too low, the 5 splittings on the surface 0.29 eV (31%) too low and the 3 recombinations 0.28 eV (22%) too high. In rev-vdW-DF2, 29 differences between them of over 0.2 eV (0.87 on average) were 58% off, and 86% had the right sign. So rev-vdW-DF2 missed our pass mark (0.2 eV and 25%, with differences under 50% off and 85% right in sign). RPBE met it. Trends between faces are barely tested. No measured case had a halogen, a precursor or a large ligand, or was on Mo or a silicide.", "In all 26 whole reactions that were checked against tabulated enthalpies (of metal halides, carbonyls and RuO₄), all four methods put the way from the gaseous precursor to the film too far uphill, by a mean 1.6 to 1.9 eV a molecule (47% to 57% of the mean size). Their spread doesn't show this error, and how it's shared among the steps is unknown.", "A random 162 steps were searched again on PET-MAD alone, about three times as hard and from another seed. In rev-vdW-DF2 its top was over 0.1 eV lower (about 14% of a typical barrier) in 24, and that much higher in 11. Only 10 of the lower ones were converged saddles that lead to the products, and those were at most 0.5 eV lower.", "As a test of the program alone, VASP made r²SCAN+rVV10 single points on the same structures for 1099 steps of smaller fragments without spin. Its barriers differed from our DFT code's by a mean 0.004 eV (0.6% of their mean size), and by at most 0.03."], "outcome": "The top is a saddle that was converged on DFT's forces, with a negative curvature along its mode. DFT relaxations from its two sides gave the structures before and after it. Those could stop at 0.05 eV/Å, so either may be a shelf and no true minimum.", "top_above_the_reactants_eV": {"rev-vdW-DF2": 0.81, "r²SCAN+rVV10": 0.85, "optB88-vdW": 0.9, "RPBE": 0.89, "range": "0.09 eV, 10% of their mean size (0.09 eV without RPBE)"}, "reaction_energy_eV": {"rev-vdW-DF2": 0.06, "r²SCAN+rVV10": 0.03, "optB88-vdW": 0.15, "RPBE": 0.09, "range": "0.12 eV, of values near zero (0.12 eV without RPBE)", "signs": "too near zero to tell"}, "rates": {"about": "By transition-state theory, at kT/h over the highest in free energy of the top and the two sides, with no tunnelling, diffusion or count of equivalent paths. Where two fragments meet, a constant is per site, and is to be multiplied by both coverages. The adsorbate's atoms vibrate harmonically on a rigid slab, with imaginary modes and those under 50 cm⁻¹ raised to that, which understates the entropy of what is loosely bound.", "°C": [200, 300, 400], "forward": {"rev-vdW-DF2_zero_point_change_to_the_top_eV": -0.01, "rev-vdW-DF2_prefactor_over_the_top_at_300_°C_per_s": "7.6e+12", "log10_rate_constant_per_s": {"rev-vdW-DF2": [4.3, 5.8, 6.9], "r²SCAN+rVV10": [3.9, 5.5, 6.6], "optB88-vdW": [3.3, 5.0, 6.2], "RPBE": [3.4, 5.1, 6.2], "range": [1.0, 0.8, 0.7], "range_without_RPBE": [1.0, 0.8, 0.7]}}, "backward": {"rev-vdW-DF2_zero_point_change_to_the_top_eV": -0.02, "rev-vdW-DF2_prefactor_over_the_top_at_300_°C_per_s": "2.1e+12", "log10_rate_constant_per_s": {"rev-vdW-DF2": [4.5, 5.9, 6.9], "r²SCAN+rVV10": [3.9, 5.4, 6.4], "optB88-vdW": [4.6, 5.9, 6.9], "RPBE": [4.0, 5.5, 6.5], "range": [0.7, 0.5, 0.5], "range_without_RPBE": [0.7, 0.5, 0.5]}}}, "in_rev-vdW-DF2": {"apart": {"Al(CH3)F*": "Al to 2 Al and 2 Ir; F to 1 Al", "AlF*": "Al to 2 Al and 2 Ir", "CH3*": "C to 1 Ir"}, "along_the_path": {"before": {"eV_against_the_top_on_the_structures_mesh": -0.3, "parting_Al1–C2_Å": 2.29, "bonded": "Al to 2 Al and 2 Ir; C to 1 Ir"}, "top": {"eV_against_the_top_on_the_structures_mesh": 0.0, "parting_Al1–C2_Å": 2.88, "bonded": "Al to 1 Ir; C to 1 Ir"}, "after": {"eV_against_the_top_on_the_structures_mesh": -0.79, "parting_Al1–C2_Å": 4.6, "bonded": "Al to 2 Al and 2 Ir; C to 1 Ir"}}, "at_the_top": {"bonds_to_the_slab_Å": {"Al1–Ir(s)": [2.29], "C2–Ir(s)": [2.18]}, "own_bonds_Å": {"C2–H3": 1.1, "C2–H4": 1.11, "C2–H5": 1.11, "Al1–F6": 1.65}, "bader_charge_e": 0.75, "bader_charges_e": {"Al1": 1.9, "C2": -0.22, "H3": 0.02, "H4": -0.04, "H5": -0.04, "F6": -0.87}, "work_function_eV": {"clean": 5.22, "with_it": 5.13}, "d_band_centre_of_the_bonded_atoms_when_clean_eV": -1.69, "largest_move_of_a_slab_atom_Å": 0.16, "wavenumbers_cm-1": "57i 35 81 83 137 165 168 272 437 711 741 854 1187 1406 1440 2870 2927 2990", "structure_Å": "Al1 0.00 0.00 2.13; C2 -1.67 -2.34 2.09; H3 -2.28 -3.17 2.48; H4 -2.11 -1.43 2.53; H5 -0.66 -2.49 2.53; F6 0.05 0.04 3.78; Ir(s) 0.11 0.17 -0.15; Ir(s) -1.65 -2.32 -0.09"}}, "run_times": ["a search for a fragment's poses with the learned potential PET-MAD (70 atoms): 284 s on 16 vCPUs (AMD EPYC).", "a search for a step's saddles with the learned potential PET-MAD (70 atoms): 750 s on 16 vCPUs (Intel Xeon).", "rev-vdW-DF2 search for a saddle and its ends in our DFT code, with the learned potential PET-MAD choosing the steps (70 atoms): 2,835 s on 16 vCPUs (Intel Xeon).", "rev-vdW-DF2 relaxation of a slab in our DFT code (64 atoms): 18 s on 16 vCPUs (AMD EPYC).", "rev-vdW-DF2 single point on a slab in our DFT code, with a search for lower electronic states, 3 runs (64 to 70 atoms): 13 to 176 s each on 16 vCPUs (AMD EPYC).", "r²SCAN+rVV10 single point on a slab in our DFT code, with a search for lower electronic states, 2 runs (64 to 70 atoms): 79 to 91 s each on 16 vCPUs (AMD EPYC).", "optB88-vdW single point on a slab in our DFT code, with a search for lower electronic states, 2 runs (64 to 70 atoms): 30 to 90 s each on 16 vCPUs (AMD EPYC, Intel Xeon).", "RPBE single point on a slab in our DFT code, with a search for lower electronic states, 2 runs (64 to 70 atoms): 19 to 36 s each on 16 vCPUs (AMD EPYC).", "searches for saddles and their ends with a learned potential, and not DFT (70 atoms): 7 s on one shared H100.", "rev-vdW-DF2 force constants of an adsorbate by finite differences in our DFT code (70 atoms): 364 s on 16 vCPUs (AMD EPYC)."]}